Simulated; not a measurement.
{"formula": "Al2Se3", "space_group": "Cc", "property": "self-trapping of a carrier as a small polaron", "of": {"carrier": "electron"}, "method": {"name": "r²SCAN supercell at one k-point, searched from several distortions in PBEsol, with the carrier's self-interaction avoided by taking its energy from an orbital of the distorted, neutral cell and its forces from a run with a twentieth of it, and corrected for the cell's size", "program": "VASP 6.6.1, with our DFT code for the permittivities, and pydefect 0.10.1 for the correction", "known_error": "In 34 cases in oxides and halides, of which only three were free holes, it agreed with measurement on whether a carrier traps itself."}, "notes": ["A starting distortion around a single atom was calculated for Al, and for no other element.", "The remaining notes are on the crystal's structure and ground state.", "The gap in r²SCAN is typically 20 to 30% too narrow, by our tests."], "values": {"trapping_energy_eV": 0.0}, "structure": {"cell": {"a": 11.824, "b": 6.78, "c": 7.392, "beta": 121.09}, "sites": [["Al", "4a", 0, 0.0657, 0], ["Al", "4a", 0.1589, 0.4035, 0.4879], ["Se", "4a", 0.0292, 0.4139, 0.1035], ["Se", "4a", 0.2021, 0.0889, 0.6288], ["Se", "4a", 0.3628, 0.4112, 0.1152]], "relaxed_in": "r²SCAN", "starting_structure": "a measured one from the Crystallography Open Database"}, "ground_state": {"method": "r²SCAN", "program": "our DFT code", "energy_above_hull_meV_per_atom": 0, "magnetic_order": "none"}, "notes_on_the_results": {"notes": ["The supercell has 50 atoms, and its images lie 10.2 Å apart. In that cell, at one mean-value k-point, away from Γ, VASP relaxed three starting distortions with PBEsol, and then with r²SCAN the two lowest that stayed localised. In r²SCAN, at that k-point, the undistorted cell's lowest empty orbital is 56% on Se and 44% on Al, counting only what lies within spheres about the atoms, which would miss much of it if it is s-like. The electron's level is the energy of the lowest empty orbital of the distorted, neutral cell.", "A localised electron is only metastable, and costs 0.24 eV more than a free one at the conduction-band bottom. So the trapping energy is given as 0. Its level lies 0.56 eV below that edge, and the distortion costs 0.80 eV.", "31% of its orbital is on one Al, with 40% in all on three Se nearby. The Al's 4 bonds to Se, of 2.31 to 2.44 Å, lengthen by between 0.08 and 0.15 Å. The Al moves 0.29 Å relative to those neighbours.", "These energies already include pydefect's correction for the cell's small size, mostly for the ions' polarisation beyond it. It lowers the electron's energy by 0.11 eV and deepens its level by 0.22 eV, but those parts depend on the supercell, and only the totals belong to the crystal. The correction uses a high-frequency permittivity of 5.2 to 5.5 by axis, and a static permittivity of 7.2 to 10.3 by axis."]}, "run_times": {"this_property": ["Our DFT code, r²SCAN single point (10 atoms, 36 k-points): 8 s on 4 vCPUs (AMD EPYC).", "Our DFT code, r²SCAN DFPT Γ-point phonons, permittivity and Born charges with their ground state (10 atoms, 60 k-points, further k-points of its own for the field's response): 46 s on 16 vCPUs (AMD EPYC).", "pydefect, finite-size charge corrections, 5 runs: 3 to 6 s each on 4 vCPUs (AMD EPYC), summing to 24 s."]}}